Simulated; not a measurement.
{"formula": "Sr3La(CN2)2F5", "space_group": "Cm", "property": "barrier to an ion's migration", "of": {"ion": "Sr", "charge": 2, "mechanism": "vacancy", "path": "the easiest"}, "method": {"name": "HSE06 in a supercell, on paths from nudged elastic bands in the learned potential PET-MAD", "program": "The DFT code, with UPET 0.3.1 and ASE 3.30 for the paths", "known_error": "In our tests on 21 barriers of charged defects in insulators, nearly all of them vacancies, HSE06 missed the measured one by 0.16 eV on average and was too low in 17, where r²SCAN missed by 0.13 eV."}, "notes": ["The barrier is the least energy, above the lowest form of one isolated vacancy, at which the hops that were found join into an endless path. The energy to make the vacancy, its binding to other defects, and zero-point motion are left out.", "The supercell has 75 atoms and repeats every 10.4 Å, with the crystal's lattice held. The vacancy is made by removing Sr²⁺, against a uniform background charge, so no polaron goes with it. The lattice is r²SCAN's, and HSE06's own could give another barrier. The potential has no notion of charge, so its own energies may be those of another charge.", "The potential's own figures and the size corrections come from structures that the learned potential PET-MAD relaxed and DFT didn't. The potential was trained on r²SCAN, and has no notion of charge.", "Each energy has its own size correction, for the strain between the defect and its periodic copies, which the potential finds in a cell of 300 atoms. By a sum over point charges, the charge's interaction with its copies makes the barrier too high by about 0.8 eV divided by the static permittivity, which wasn't calculated.", "HSE06 samples the supercell's whole zone with one special k-point.", "An element's sites are numbered in the order in which the structure lists them.", "The search follows a limited number of forms and hops, and can miss a lower path.", "Fixed settings of the search for hops, unless a run says otherwise: BFGS relaxes the defect's forms to 0.015 eV/Å or for 150 steps, whichever comes first. Each hop is first relaxed halfway along, in up to 5 of the roomiest ways past the atoms in between. Only hops that may bear on a barrier, and a few more, get a band, by one of those ways. Another way gets one only if its middle lies below that band's top, so a lower way can be missed. A band starts with 5 to 9 images between its ends, and has springs of 1 eV/Å² and the improved tangent. FIRE moves it to 0.3 eV/Å or for 25 steps, and then, with its top image climbing and looser limits for the others, to 0.04 eV/Å or for 80 steps. A band that passes a resting place is split there. A top image that hasn't settled is then moved on its own, by BFGS. A hop is given up if its ends relax to other places, if over 0.12 eV/Å is left on its top image, or if an atom jumps over 2.2 Å between images. In a larger cell BFGS relaxes each form and saddle to 0.01 eV/Å or for 110 steps, with a saddle kept from moving along its unstable mode, or along its band if none is found. It counts as lost there if its fastest atom's distance to one of its 4 nearest neighbours changes by over 0.3 Å. Any band still running 120 minutes into the search is stopped, and so is any relaxation at 180 minutes.", "Fixed settings of the denser bands in PET-MAD: up to 12 hops that still have no saddle, and may decide the easiest path or the barrier that was asked for, get such bands from two starts, and keep the lower. Those have 7 to 35 images between their ends, whatever number the run has set, and springs of 5 eV/Å². FIRE moves them whole for up to 250 steps, and only then do their top images climb, by BFGS. They are given up 220 minutes into the search, and in this potential the search's other two limits on time are 180 minutes longer than usual.", "Fixed settings of DFT's correction of a hop: it takes up to 10 quasi-Newton steps, which start from the potential's force constants and move no atom over 0.2 Å. They end once the next is predicted to change the energy by under 0.02 eV, or 0.06 after the last that is allowed, and that change is added. A saddle whose first forces reach 0.15 eV/Å (rms) is also tested by a step off it, if any step is left. HSE06 takes its own such steps after the semilocal functional's, from that one's geometry and force constants wherever it has settled the cell.", "The remaining notes are on the crystal's structure and ground state.", "The gap in r²SCAN is typically 20 to 30% too narrow, by our tests."], "structure": {"cell": {"a": 6.573, "b": 11.541, "c": 6.548, "beta": 119.81}, "sites": [["Sr", "2a", 0, 0, 0], ["Sr", "4b", 0.1735, 0.3418, 0.3314], ["La", "2a", 0.3319, 0, 0.6646], ["C", "4b", 0.1861, 0.2486, 0.8235], ["N", "4b", 0.1132, 0.3363, 0.7015], ["N", "4b", 0.2604, 0.1604, 0.9427], ["F", "2a", 0.4129, 0, 0.3367], ["F", "2a", 0.6592, 0, 0.0682], ["F", "2a", 0.924, 0, 0.5884], ["F", "4b", 0.061, 0.1383, 0.336]], "relaxed_in": "r²SCAN", "starting_structure": "a calculated one from the Materials Project"}, "values": {"barrier_eV": 0.79, "path_crosses_the_crystal": "along a", "hops_calculated_in_DFT": [{"between": "Sr2 and Sr2", "length_Å": 3.91, "direction": "in the ab plane", "saddle_above_the_lowest_form_eV": 0.79}], "energy_above_the_lowest_form_eV": {"Sr1": 0.0, "Sr2": 0.04}, "neighbours_of_the_moving_ion": {"at_the_limiting_saddle": "3 F at 2.28 to 2.48 Å and 2 N at 2.49 Å", "nearest_other_atom_there": "C at 3.01 Å", "nearest_F_there_had_they_not_moved": "1.98 to 2.62 Å", "nearest_F_when_it_is_on_its_lattice_site": "5 at 2.47 to 2.54 Å"}, "size_correction_in_the_barrier_eV": 0.01, "by_the_learned_potential_alone": {"barrier_eV": 0.95, "energies_along_the_limiting_hop_without_size_correction_eV": [0.0, 0.17, 0.52, 0.83, 0.93, 0.95, 0.74, 0.22, 0.0], "limiting_hop_bows_by_Å": 0.4}}, "ground_state": {"method": "r²SCAN", "program": "dft", "energy_above_hull_meV_per_atom": 0, "magnetic_order": "none"}, "notes_on_the_results": {"notes": ["As the potential relaxes it, without DFT, the vacancy is lowest at Sr1. It is 0.06 eV higher at Sr2.", "For comparison, r²SCAN by the DFT code puts the limiting saddle 0.92 eV above the same form of the vacancy, with the same correction for the cell's size, where HSE06 has 0.79.", "On the vacancy as r²SCAN had relaxed it, HSE06 found forces of 0.23 eV/Å (rms), and took 1 step, which moved atoms by up to 0.05 Å. On the saddle as r²SCAN had relaxed it, HSE06 found forces of 0.24 eV/Å (rms), and took 1 step, which moved atoms by up to 0.06 Å.", "Of 7 candidate hops, the potential has a finished band for 5. With no correction for the cell's size, it has the limiting hop's top at 0.95 eV. The lowest hops that this calculation left to the potential are one from Sr2 to Sr2, of 3.65 Å along b, with its top at 1.12 eV; one from Sr1 to Sr2, of 4.21 Å, at 2.08 eV; one from Sr1 to Sr2, of 4.37 Å along ⟨122⟩, at 2.17 eV. Those with no finished band include one from Sr1 to Sr2, of 4.25 Å, whose roughly relaxed middle lies at 2.59 eV.", "HSE06's barrier was sought only for the easiest path. In the semilocal functional, the easiest path takes 0.92 eV, and joining hops into one network in all three directions takes 2.01 eV, by a calculation that rests partly on structures which only the potential relaxed.", "In the supercell the potential has 0.95 eV for the saddle that limits its own easiest path, and on the same structures, with no atom moved, a second potential, PET-OMat, has 0.85 eV."]}, "run_times": {"this_property": ["HSE06 single point, 8 runs: from 9 s (15 atoms, 20 k-points) to 45 s (74 atoms, 1 k-point, charged cell) on 16 vCPUs (AMD EPYC), summing to 4.1 min.", "r²SCAN single point, 7 runs: from 9 s (15 atoms, 20 k-points) to 22 s (74 atoms, 1 k-point, charged cell) on 4 vCPUs (AMD EPYC), summing to 2.2 min.", "The learned potential PET-MAD, relaxations and nudged elastic bands for a vacancy's hops, then single points of the smaller cell in PET-OMat (74 atoms, at least 5 paths, minima and saddles relaxed again with 299 atoms): 15 min on 16 vCPUs (AMD EPYC).", "The learned potential PET-MAD, finite-difference Hessian to precondition DFT's steps, 3 runs (74 atoms): 95 s to 1.7 min each on 4 vCPUs (AMD EPYC), summing to 4.9 min.", "Together these used 5.7 vCPU-hours."]}}